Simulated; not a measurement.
{"formula": "Ag2PtCl2F4", "space_group": "C2/m", "property": "spin–orbit splittings at the band edges", "method": {"name": "r²SCAN with spin–orbit coupling", "program": "dft", "known_error": "In our tests on 11 semiconductors with no atom heavier than tellurium, r²SCAN's split-off energies were typically 5% under the measured ones (in Carrier and Wei, arXiv:cond-mat/0403409), while its gaps are usually too narrow, and its spin splittings have had only one test against measurement (Sakano et al., arXiv:1205.3005)."}, "notes": ["The bands, and so the gap, were made self-consistent with spin–orbit coupling, with no atom moved.", "The crystal has an inversion, which with time reversal keeps every level twofold, so no band's spins are split.", "Coordinates of k are in the reciprocal axes of the conventional cell.", "The remaining notes are on the crystal's structure and ground state.", "r²SCAN puts Cu's and Ag's filled d levels too high, so such a compound's gap is typically 1 to 2 eV too narrow, and can close."], "structure": {"cell": {"a": 10.84, "b": 5.651, "c": 4.752, "beta": 99.22}, "sites": [["Ag", "4i", 0.3608, 0, 0.3004], ["Pt", "2a", 0, 0, 0], ["Cl", "4i", 0.1875, 0, 0.8269], ["F", "8j", 0.061, 0.2576, 0.2613]], "relaxed_in": "r²SCAN", "starting_structure": "a calculated one from the Alexandria database"}, "values": {"r²SCAN_gap_without_the_coupling_eV": 1.38, "r²SCAN_gap_with_the_coupling_eV": 1.4, "valence_top_at": "near k = (0.33, 0.42, 0.29)", "conduction_bottom_at": "near k = (0.92, 0, −0.17)", "valence_spin_splitting_meV": 0, "valence_spin_splitting_coefficient_α_eV_Å": 0, "conduction_spin_splitting_meV": 0, "conduction_spin_splitting_coefficient_α_eV_Å": 0}, "ground_state": {"method": "r²SCAN", "program": "dft", "energy_above_hull_meV_per_atom": 22, "magnetic_order": "none"}, "notes_on_the_results": {"notes": ["Without the coupling, neither edge is a threefold level that lies clear of the other bands, so no split-off energy is given."]}, "run_times": {"this_property": ["r²SCAN+SOC single point with band energies (9 atoms, 72 k-points, with a search for the band edges over many further k-points): 11 s on 16 vCPUs (Intel Xeon)."]}}